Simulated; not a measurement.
{"formula": "FeTaO4", "space_group": "P2/c", "property": "electronic permittivity and Born charges", "method": {"name": "HSE06 perturbation theory, with the ions held, on the structure from r²SCAN+U (U = 2.5 eV on Fe), in its magnetic order", "program": "dft", "known_error": "In our tests of HSE06 on 15 magnetic insulators, beside four in which it gave no value or didn't finish, the electronic permittivity was typically 6% from the measured one, and no crystal's mean error was much over 10%, except in two compounds of Eu, whose values were 20 and 51% too high."}, "notes": ["The indices and the reflectance, at normal incidence, hold well below the gap and above the vibrations, and the polarisability is by Clausius and Mossotti's relation. A single permittivity is a mean over directions, and the single index and the reflectance follow from the mean electronic permittivity. The principal indices are listed lowest first, and the birefringence is their spread.", "Tensors have x along a and y in the plane of a and b, and a Born tensor is that of the atom at its site's listed position, with a row for each direction of the field. An element's sites are numbered in the structure's order.", "The structure's stability wasn't tested in HSE06.", "The values leave out spin–orbit coupling.", "The remaining notes are on the crystal's structure and ground state.", "In our tests on oxides, the gap in r²SCAN with a U missed measured ones by 0.5 eV on average, and was about as often too wide as too narrow.", "r²SCAN+U can choose the wrong magnetic order, or give one to a crystal that really has none."], "values": {"electronic_permittivity": 5.21, "refractive_index": 2.28, "principal_refractive_indices": [2.219, 2.296, 2.329], "birefringence": 0.109, "reflectance_below_the_gap": 0.153, "electronic_polarisability_Å3_per_formula_unit": 9.15, "electronic_permittivity_tensor": [[5.37, 0, -0.07], [0, 4.93, 0], [-0.07, 0, 5.32]], "born_charges_e": [{"site": "Fe", "mean": 4.28, "tensor": [[4.6, 0, 0.18], [0, 3.98, 0], [0.05, 0, 4.25]]}, {"site": "Ta", "mean": 6.64, "tensor": [[6.44, 0, -0.51], [0, 6.26, 0], [-0.34, 0, 7.23]]}, {"site": "O1", "mean": -2.71, "tensor": [[-2.96, -1.37, 1.1], [-1.29, -2.6, 0.4], [1.05, 0.32, -2.56]]}, {"site": "O2", "mean": -2.75, "tensor": [[-2.56, -0.84, -0.94], [-0.82, -2.52, 0.33], [-0.9, 0.51, -3.17]]}]}, "structure": {"cell": {"a": 4.654, "b": 5.629, "c": 5.013, "beta": 90.14}, "sites": [["Fe", "2e", 0, 0.165, 0.25], ["Ta", "2f", 0.5, 0.6782, 0.25], ["O", "4g", 0.2316, 0.1159, 0.9153], ["O", "4g", 0.2755, 0.3873, 0.4228]], "relaxed_in": "r²SCAN+U (U = 2.5 eV on Fe)", "starting_structure": "a calculated one from the Alexandria database"}, "ground_state": {"method": "r²SCAN+U", "program": "dft", "energy_above_hull_meV_per_atom": 0, "magnetic_order": "antiferromagnetic"}, "run_times": {"this_property": ["HSE06 single point (24 atoms, 18 k-points, spin-polarised): 30 s on 16 vCPUs (AMD EPYC).", "HSE06 DFPT permittivity and Born charges with their ground state (24 atoms, 18 k-points, further k-points of its own for the field's response, spin-polarised): 4.5 min on 32 vCPUs (AMD EPYC).", "Together these used 2.5 vCPU-hours."]}}